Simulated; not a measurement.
{"formula": "Y4Ru3Rh", "space_group": "P4/mmm", "property": "optical response and colour of a metal", "method": {"name": "r²SCAN", "program": "dft", "known_error": "In our tests on 21 metals, its reflectance near 633 nm missed the measured one by 4 percentage points in the median, but by 19 to 28 in copper, TiN and AuAl₂, and in an earlier test by 38 in VN."}, "notes": ["The spectrum is that of independent particles, without local fields or spin–orbit coupling. The free electrons' damping isn't calculated, but taken as 0.1 eV. The transitions between bands are smeared by 0.1 eV, and their lifetimes, which would smooth peaks and dips, are left out.", "A reflectance is a flat surface's at normal incidence, and the colour is that of its mirror reflection in daylight. They and ε are means over polarisations. The film is free-standing and has that mean ε, and the sunlight is AM1.5G. The sphere is far smaller than the wavelength, and a value for a range is a mean over photon energy. The dip is the lowest clear local minimum from 390 to 750 nm, and its place is only rough.", "The lowest plasmon is taken as the first energy at which ε₁ rises through zero with an ε₂ under 2, or under 5 if that zero is sharp. The strongest peak of energy loss can lie far higher. Over 8 eV ε₁ often grazes zero, so the plasmon can be many eV wide, and another zero could have counted. Its energy hasn't been tested against measurement."], "values": {"unscreened_plasma_energy_of_free_electrons_eV": 6.25, "polarisation_of_plasmon_and_onset": "none, as they are those of the mean ε", "lowest_plasmon_eV": 11.55, "interband_onset_eV": null, "reflectance_percent": {"450 nm": 35, "550 nm": 43, "633 nm": 48, "650 nm": 49}, "permittivity_at_633_nm": {"ε1": -1.9, "ε2": 11}, "dip_in_reflectance": {"wavelength_nm": 440, "reflectance_percent": 35}, "interband_ε2": {"0.5 eV": 35, "0.75 eV": 19, "1 eV": 12, "1.25 eV": 10, "1.5 eV": 10, "2 eV": 11, "3 eV": 9.4, "5 eV": 10}, "plasmonic_quality_−ε1/ε2_at_633_nm": 0.17, "colour_CIELAB": {"L*": 72, "a*": 2, "b*": 9, "C*": 9}, "sunlight_absorbed_by_an_opaque_piece_percent": 41, "daylight_through_a_10_nm_film_percent": 40, "width_of_hyperbolic_range_eV": 0.0, "absorption_of_a_small_sphere_in_water_um2_per_um3": {"400 to 700 nm": 20, "700 to 1350 nm": 8.1}, "mean_interband_ε2_from_800_to_2500_nm": 15}, "structure": {"cell": {"a": 4.804, "c": 6.788}, "sites": [["Y", "4i", 0, 0.5, 0.2484], ["Ru", "1a", 0, 0, 0], ["Ru", "1b", 0, 0, 0.5], ["Ru", "1c", 0.5, 0.5, 0], ["Rh", "1d", 0.5, 0.5, 0.5]], "relaxed_in": "r²SCAN", "starting_structure": "a guess, made by putting other elements into another crystal's structure, and relaxing or resizing it with learned potentials"}, "ground_state": {"method": "r²SCAN", "program": "dft", "energy_above_hull_meV_per_atom": 20, "magnetic_order": "none"}, "notes_on_the_results": {"notes": ["The free electrons' plasma energy is 6.25 eV (6.2 across c and 6.3 along c). The mean ε₁ first rises through zero at 2.25 eV, but with an ε₂ of 10 that is too damped to count as a plasmon. The lowest zero that is sharp, or has little loss, is the plasmon at 11.55 eV.", "Up to 8 eV, the mean ε₂ of the transitions between bands has local peaks of 16 at 3.8 eV and 7.9 at 6.5 eV. It is already over 1 at 0.3 eV, the lowest energy that is looked at, so no onset is given. A clear window, in which it stays under 1 just above the plasmon, is looked for only where the plasmon lies under 5 eV.", "Between 0.5 and 5 eV, a small sphere of it in water absorbs with its most prominent peak at 2.52 eV, where its cross-section for each volume is 22 μm² per μm³ and ε is 1.4 + 9.5i for the polarisation that absorbs most. By 5 eV that cross-section has risen further, to 52. The sphere's plasmon needs ε₁ near −3.5 and a small ε₂.", "From 4.30 eV to 4.40 eV, ε₁ is negative for one polarisation and positive for another, and that is the widest of several such stretches. But to count as hyperbolic it has to be larger in size than ε₂ in both, and no such range is 0.05 eV wide. Within that stretch it comes nearest at 4.37 eV, where ε is 0.56 + 16i across c and −0.53 + 15i along c."]}, "run_times": {"this_property": ["r²SCAN single point with independent-particle optics (8 atoms, 392 k-points, 196-point k-mesh for the optics, 142 bands, k·p interpolation between the k-points): 74 s on 4 vCPUs (AMD EPYC)."]}}